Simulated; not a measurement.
{"formula": "C20H14S2", "space_group": "P-1", "property": "electric field gradients and quadrupole couplings", "method": {"name": "r²SCAN+rVV10", "program": "dft", "known_error": "In our tests on 74 crystals, 83 quadrupole couplings of various elements lay typically 10% from the measured ones, and within 25% four times in five, though small ones can be far off."}, "notes": ["The gradients are for atoms at rest. Vzz is the tensor's principal value of largest size. A coupling is the size of eQVzz/h, for the isotope's tabulated quadrupole moment Q (Stone, IAEA, INDC(NDS)-0833, 2021). A site's number counts its element's sites in the structure's order.", "Our tests had no ²H. Where water or a CH₃, NH₃ or NH₄ group turns, a measured coupling is an average, and can be far smaller.", "The remaining notes are on the crystal's structure and ground state.", "In a crystal of molecules, the gap in r²SCAN+rVV10 was typically 35 to 45% narrower than by G₀W₀ in our tests."], "caution": "Some of these results are doubtful; see the notes after them.", "values": {"sites": {"C1": {"Vzz_1e21_V_per_m2": 3.03, "asymmetry": 0.12}, "C2": {"Vzz_1e21_V_per_m2": 3.14, "asymmetry": 0.05}, "C3": {"Vzz_1e21_V_per_m2": 3.03, "asymmetry": 0.13}, "C4": {"Vzz_1e21_V_per_m2": 3.1, "asymmetry": 0.17}, "C5": {"Vzz_1e21_V_per_m2": 3.08, "asymmetry": 0.01}, "C6": {"Vzz_1e21_V_per_m2": 2.81, "asymmetry": 0.14}, "C7": {"Vzz_1e21_V_per_m2": 2.79, "asymmetry": 0.18}, "C8": {"Vzz_1e21_V_per_m2": 2.22, "asymmetry": 0.67}, "C9": {"Vzz_1e21_V_per_m2": 3.22, "asymmetry": 0.72}, "C10": {"Vzz_1e21_V_per_m2": 3.59, "asymmetry": 0.02}, "C11": {"Vzz_1e21_V_per_m2": -2.15, "asymmetry": 0.92}, "C12": {"Vzz_1e21_V_per_m2": 2.91, "asymmetry": 0.16}, "C13": {"Vzz_1e21_V_per_m2": 2.76, "asymmetry": 0.12}, "C14": {"Vzz_1e21_V_per_m2": 2.57, "asymmetry": 0.71}, "C15": {"Vzz_1e21_V_per_m2": 2.94, "asymmetry": 0.13}, "C16": {"Vzz_1e21_V_per_m2": 2.81, "asymmetry": 0.19}, "C17": {"Vzz_1e21_V_per_m2": 3.27, "asymmetry": 0.03}, "C18": {"Vzz_1e21_V_per_m2": 3.02, "asymmetry": 0.11}, "C19": {"Vzz_1e21_V_per_m2": 2.35, "asymmetry": 0.09}, "C20": {"Vzz_1e21_V_per_m2": 2.2, "asymmetry": 0.96}, "H1": {"Vzz_1e21_V_per_m2": 2.86, "asymmetry": 0.05, "isotope": "2H", "quadrupole_coupling_size_MHz": 0.198, "highest_NQR_line_MHz": 0.151}, "H2": {"Vzz_1e21_V_per_m2": 2.85, "asymmetry": 0.06, "isotope": "2H", "quadrupole_coupling_size_MHz": 0.197, "highest_NQR_line_MHz": 0.151}, "H3": {"Vzz_1e21_V_per_m2": 2.85, "asymmetry": 0.06, "isotope": "2H", "quadrupole_coupling_size_MHz": 0.197, "highest_NQR_line_MHz": 0.15}, "H4": {"Vzz_1e21_V_per_m2": 2.87, "asymmetry": 0.06, "isotope": "2H", "quadrupole_coupling_size_MHz": 0.198, "highest_NQR_line_MHz": 0.152}, "H5": {"Vzz_1e21_V_per_m2": 2.85, "asymmetry": 0.06, "isotope": "2H", "quadrupole_coupling_size_MHz": 0.197, "highest_NQR_line_MHz": 0.15}, "H6": {"Vzz_1e21_V_per_m2": 2.86, "asymmetry": 0.07, "isotope": "2H", "quadrupole_coupling_size_MHz": 0.198, "highest_NQR_line_MHz": 0.152}, "H7": {"Vzz_1e21_V_per_m2": 2.85, "asymmetry": 0.06, "isotope": "2H", "quadrupole_coupling_size_MHz": 0.197, "highest_NQR_line_MHz": 0.151}, "H8": {"Vzz_1e21_V_per_m2": 2.84, "asymmetry": 0.05, "isotope": "2H", "quadrupole_coupling_size_MHz": 0.196, "highest_NQR_line_MHz": 0.15}, "H9": {"Vzz_1e21_V_per_m2": 2.91, "asymmetry": 0.07, "isotope": "2H", "quadrupole_coupling_size_MHz": 0.201, "highest_NQR_line_MHz": 0.154}, "H10": {"Vzz_1e21_V_per_m2": 2.85, "asymmetry": 0.07, "isotope": "2H", "quadrupole_coupling_size_MHz": 0.197, "highest_NQR_line_MHz": 0.151}, "H11": {"Vzz_1e21_V_per_m2": 2.86, "asymmetry": 0.06, "isotope": "2H", "quadrupole_coupling_size_MHz": 0.198, "highest_NQR_line_MHz": 0.151}, "H12": {"Vzz_1e21_V_per_m2": 2.83, "asymmetry": 0.05, "isotope": "2H", "quadrupole_coupling_size_MHz": 0.195, "highest_NQR_line_MHz": 0.149}, "H13": {"Vzz_1e21_V_per_m2": 2.88, "asymmetry": 0.06, "isotope": "2H", "quadrupole_coupling_size_MHz": 0.199, "highest_NQR_line_MHz": 0.152}, "H14": {"Vzz_1e21_V_per_m2": 2.84, "asymmetry": 0.06, "isotope": "2H", "quadrupole_coupling_size_MHz": 0.197, "highest_NQR_line_MHz": 0.15}, "S1": {"Vzz_1e21_V_per_m2": -21.5, "asymmetry": 0.44, "Vzz_axis": "at 88° to its shortest bond (to C)", "isotope": "33S", "quadrupole_coupling_size_MHz": 36.0, "highest_NQR_line_MHz": 18.6}, "S2": {"Vzz_1e21_V_per_m2": 18.3, "asymmetry": 0.94, "Vzz_axis": "at 47° to its shortest bond (to C)", "isotope": "33S", "quadrupole_coupling_size_MHz": 30.7, "highest_NQR_line_MHz": 17.5}}}, "structure": {"cell": {"a": 8.901, "b": 8.996, "c": 11.567, "alpha": 92.87, "beta": 110.2, "gamma": 117.27}, "sites": [["C", "2i", 0.0055, 0.0153, 0.2786], ["C", "2i", 0.0529, 0.2115, 0.612], ["C", "2i", 0.0643, 0.9138, 0.3451], ["C", "2i", 0.0995, 0.3849, 0.0871], ["C", "2i", 0.1093, 0.3588, 0.9716], ["C", "2i", 0.1697, 0.009, 0.746], ["C", "2i", 0.2269, 0.2346, 0.6355], ["C", "2i", 0.2345, 0.5394, 0.1793], ["C", "2i", 0.2421, 0.5806, 0.3055], ["C", "2i", 0.2536, 0.4857, 0.9483], ["C", "2i", 0.2875, 0.1339, 0.703], ["C", "2i", 0.3255, 0.1101, 0.1064], ["C", "2i", 0.3515, 0.9703, 0.1241], ["C", "2i", 0.378, 0.6666, 0.1558], ["C", "2i", 0.3885, 0.6394, 0.0402], ["C", "2i", 0.3909, 0.8575, 0.6752], ["C", "2i", 0.4143, 0.7172, 0.6937], ["C", "2i", 0.4428, 0.267, 0.1973], ["C", "2i", 0.4848, 0.1699, 0.7385], ["C", "2i", 0.4921, 0.9843, 0.234], ["H", "2i", -0.0091, 0.2891, 0.1095], ["H", "2i", 0.0097, 0.2926, 0.5607], ["H", "2i", 0.0059, 0.2399, 0.8987], ["H", "2i", 0.0971, 0.1152, 0.2468], ["H", "2i", 0.2007, 0.9325, 0.3637], ["H", "2i", 0.2131, 0.9278, 0.797], ["H", "2i", 0.2144, 0.0966, 0.0206], ["H", "2i", 0.2601, 0.4639, 0.8575], ["H", "2i", 0.2619, 0.8495, 0.052], ["H", "2i", 0.3155, 0.3304, 0.5995], ["H", "2i", 0.2804, 0.8442, 0.589], ["H", "2i", 0.3205, 0.5961, 0.6214], ["H", "2i", 0.4243, 0.3766, 0.1828], ["H", "2i", 0.5001, 0.7372, 0.0216], ["S", "2i", 0.0874, 0.4624, 0.3583], ["S", "2i", 0.4412, 0.7764, 0.3942]], "relaxed_in": "r²SCAN+rVV10", "starting_structure": "a measured one from the Crystallography Open Database"}, "ground_state": {"method": "r²SCAN+rVV10", "program": "dft", "energy_above_hull_meV_per_atom": 172, "magnetic_order": "none"}, "notes_on_the_results": {"notes": ["By Löwdin's projections, S1's p orbital along the axis of Vzz holds 1.85 electrons, and the two across it 1.24 each on average; S2's p orbital along the axis of Vzz holds 0.96 electrons, and the two across it 1.52 each on average. These counts move charge from anions to cations, so they compare only between sites with like neighbours, and to about 0.03 electron. In our tests such counts followed large changes of a gradient, but not always those of about 10%.", "Where the asymmetry is near 1, Vzz's sign and axis say little."]}, "run_times": {"this_property": ["r²SCAN+rVV10 single point with electric field gradients (72 atoms, 60 k-points): 23 s on 16 vCPUs (AMD EPYC).", "r²SCAN+rVV10 single point (72 atoms, 60 k-points): 43 s on 16 vCPUs (AMD EPYC).", "Together these used 18 vCPU-minutes."]}}